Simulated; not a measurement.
{"formula": "NpPd2Au3", "space_group": "Imm2", "property": "magnetic ground state among collinear orders", "method": {"name": "r²SCAN", "program": "dft", "known_error": "On compounds of Ce, Yb and the actinides in our tests, it told rightly whether a magnet has a net moment or is an antiferromagnet in 29 of 41, and gave moments to 30 of 43 that have no magnetic order."}, "notes": ["The moments are spins alone, and a site's is that within a sphere whose radius is about 0.4 of its atom's shortest bond.", "The values with spin–orbit coupling rest on a further run, with no atom moved and the spins started along c. All the others leave it out. A small change in an actinide's spin doesn't show that the coupling matters little.", "A partly filled 5f shell has several states in r²SCAN, and a calculation can end in one that is up to 0.1 eV per atom above the lowest, with another gap and another ranking of the magnetic orders. In our tests, r²SCAN's volumes for metals with moments on uranium, plutonium or americium ran from 6% too small to 15% too large.", "The moments on neptunium are the spins alone, without the orbital moment, which opposes the spin and is usually as large or larger. The real moments on neptunium, and their order, may be quite different, and in many such metals they vanish.", "DFT can miss strong correlation in the 5f bands of neptunium, so the real states at the Fermi level may be quite different.", "r²SCAN can give a metal moments that are too large, or that the real one lacks, and can choose the wrong order."], "caution": "Some of these results are doubtful; see the notes after them.", "structure": {"cell": {"a": 5.408, "b": 5.479, "c": 7.64}, "sites": [["Np", "2a", 0, 0, 0], ["Pd", "4d", 0, 0.2497, 0.3721], ["Au", "2b", 0, 0.5, 0.7445], ["Au", "4c", 0.2492, 0, 0.6209]], "relaxed_in": "r²SCAN", "starting_structure": "a guess, made by putting other elements into another crystal's structure, and relaxing or resizing it with learned potentials"}, "values": {"magnetic_order": "antiferromagnetic", "kind_of_order_is_decided_in_this_method": false, "net_moment_μB_per_formula_unit": 0.0, "site_moments_μB": {"Np": [3.78, -3.78]}, "with_spin_orbit": {"sizes_of_spin_moments_μB": {"Np": 3.61}}, "without_it_on_the_same_k_points": {"sizes_of_spin_moments_μB": {"Np": 3.78}}, "list_of_orders_from_another_structure_or_filling": [{"order": "the ground state's order (spins opposed in all of the Np–Np pairs at 5.41 Å, half at 5.42 Å and none at 5.48 Å)", "energy_meV_per_magnetic_atom": -216}, {"order": "spins opposed in all of the Np–Np pairs at 5.41 Å, half at 5.42 Å and all at 5.48 Å", "energy_meV_per_magnetic_atom": -53}, {"order": "spins opposed in none of the Np–Np pairs at 5.41 Å, all at 5.42 Å and none at 5.48 Å", "energy_meV_per_magnetic_atom": -14.5}, {"order": "spins opposed in none of the Np–Np pairs at 5.41 Å, half at 5.42 Å and all at 5.48 Å", "energy_meV_per_magnetic_atom": -12.7}, {"order": "parallel spins", "energy_meV_per_magnetic_atom": 0}]}, "ground_state": {"method": "r²SCAN", "program": "dft", "energy_above_hull_meV_per_atom": 0}, "notes_on_the_results": {"notes": ["By their coarse meshes of k-points, the list's energies can be several meV off.", "The runs in the list of orders had another structure, spin state or filling of the orbitals than the ground state, so their energies don't measure the coupling of its spins.", "Spins are opposed in all of the Np–Np pairs at 5.41 Å and in half at 5.42 Å. The spins form alternating (101) layers, 4.4 Å apart.", "This is the lowest state found from five collinear starts. The list's distances and energies, per Np, are from rougher runs with fewer k-points, on the structure relaxed from parallel spins. With the full k-points, and relaxed only where that promised a gain, this state lies 218 meV per Np below parallel spins. Relaxing this order promised next to no gain, so its structure is the one to which the parallel start relaxed.", "Spin–orbit coupling takes the ground state's density of states at the Fermi level from 0.20 to 0.24 per eV per atom.", "Its orders lie further apart than couplings of spins could put them, mostly by their fillings of the 5f orbitals, so the order is in doubt."]}}